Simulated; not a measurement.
{"formula": "Ca2AuSb", "space_group": "Fm-3m", "property": "point defect", "of": {"defect": "Sb vacancy"}, "method": {"name": "HSE06 supercell at one k-point, with the atoms held where r²SCAN+rVV10 left them after a search in PBEsol, and corrected for its size", "program": "VASP 6.6.1, with our DFT code for the band gap and the permittivities, and pydefect 0.10.1 for the correction"}, "notes": ["Charges from +3 to −3 were calculated, in a supercell of 48 atoms whose images lie 10.5 Å apart. There, at one mean-value k-point, away from Γ, VASP relaxed 18 defect structures with PBEsol, and then, with r²SCAN+rVV10, the best at each charge that the defect held. A relaxation stops, often at its first step in the second functional, once it is predicted to gain under 4 meV more in the first or 8 meV in the second, and that gain is counted. One that runs out of steps may have up to 50 meV left. The size correction (after Kumagai and Oba) uses a static permittivity of 47. Across a direct gap of only 0.50 eV that permittivity may be too large, and so the correction too small.", "The remaining notes are on the crystal's structure and ground state.", "The ground state's two gaps alone don't show whether spin–orbit coupling has inverted the bands.", "Without spin–orbit coupling, a narrow gap in r²SCAN+rVV10 of a compound of Sb, Te, Hg or Tl can be too wide as well as too narrow.", "With spin–orbit coupling a gap in r²SCAN+rVV10 is usually too narrow, unless the bands are inverted, so it needn't be nearer the real one than the gap without."], "caution": "Some of these results are doubtful; see the notes after them.", "values": {"host_band_gap_eV": 0.36}, "structure": {"cell": {"a": 7.446}, "sites": [["Ca", "8c", 0.25, 0.25, 0.25], ["Au", "4a", 0, 0, 0], ["Sb", "4b", 0.5, 0.5, 0.5]], "relaxed_in": "r²SCAN+rVV10", "starting_structure": "a calculated one from the Open Quantum Materials Database"}, "ground_state": {"method": "r²SCAN+rVV10", "program": "our DFT code", "energy_above_hull_meV_per_atom": 43, "magnetic_order": "none"}, "notes_on_the_results": {"notes": ["VASP then ran HSE06 on four of the defect's structures and on the perfect cell, with the atoms held. Those are the states that were stable in r²SCAN or might become so, and the hybrid hasn't tested any other charge. The valence-band top is the perfect cell's highest level, moved by r²SCAN's step from its k-point to the true top, and the gap of 0.4 eV is HSE06's by our DFT code. These values leave out spin–orbit coupling, which narrows the ground state's gap by 0.38 eV.", "A carrier is widely spread in the hybrid. In so small a cell its exchange with itself and the size correction then make its level too deep, so that isn't settled.", "As the Fermi level rises through the gap, the defect's charge goes from +1 to 0. (+1/0) isn't settled, and came out 0.30 eV above the valence-band top and 0.06 eV below the conduction-band bottom. No negative state was found to be stable in the gap (though the crossing (0/−3) lies only 0.22 eV inside the conduction band).", "Counting from the valence-band top, the study from r²SCAN+rVV10's energies, in the same gap, has (+1/0) at 0.07 eV.", "At a charge of +1, its 8 nearest Ca (at first 3.22 Å away) move about 0.05 Å inwards, and its 6 nearest Au (at first 3.72 Å away) move by 0.1 to 0.4 Å inwards. At a charge of 0, with one unpaired electron, its 8 nearest Ca (at first 3.22 Å away) move about 0.05 Å inwards, and its 6 nearest Au (at first 3.72 Å away) move by 0.1 to 0.4 Å inwards.", "At a charge of 0 a carrier has a wide orbital, which in so small a cell gains up to 0.11 eV too much by exchange with itself, so it may be bound that much less.", "The remaining notes are on the crystal's structure and ground state.", "Another structure of this formula, one from our own calculations in space group P2_1/m, lies 42 meV per atom below the crystal."], "on_the_method": {"known_error": "This sort of defect wasn't checked systematically, but donors' levels deeper than 0.1 eV were 0.3 eV from measured ones on average, and anion vacancies' 0.5 eV."}}, "run_times": {"this_property": ["Our DFT code, r²SCAN single point, 2 runs (4 atoms): 5 s (5×5×5 k-mesh) and 6 s (7×7×7 k-mesh) on 4 vCPUs (AMD EPYC).", "Our DFT code, r²SCAN single point with band energies, 4 runs (4 atoms, 6×6×6 k-mesh): from 6 s (bands at 18 k-points) to 7 s (bands at 21 k-points) on 4 vCPUs (AMD EPYC), summing to 26 s.", "Our DFT code, HSE06 single point with band energies (4 atoms, 5×5×5 k-mesh, bands at 3 k-points): 13 s on 16 vCPUs (AMD EPYC).", "Our DFT code, r²SCAN single point with band energies (4 atoms, 6×6×6 k-mesh, bands at 4 k-points): 6 s on 4 vCPUs (Intel Xeon).", "Our DFT code, r²SCAN DFPT Γ-point phonons, permittivity and Born charges with their ground state (4 atoms, 7×7×7 k-mesh, 11×11×11 k-mesh for the density and further k-points of its own for the field's response): 2.2 min on 4 vCPUs (Intel Xeon).", "pydefect, finite-size charge corrections, 26 runs: 2 to 3 s each on 4 vCPUs, summing to 67 s.", "Its runs, timed or not, include those on the perfect crystal, and the semilocal search for the defect's structures."]}}